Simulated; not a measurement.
{"formula": "TbInO3", "space_group": "P6_3cm", "property": "relaxed structure and ground state", "method": {"name": "PBEsol", "program": "our DFT code", "in_general": "The crystal is relaxed with density functional theory in our DFT code, a plane-wave PAW code, using PBEsol, a GGA functional, with spin. DFT starts from a learned potential's guess (PET-MAD or PET-OMat) where that lies near the starting structure, and from the starting structure too where the guess goes far. A few collinear magnetic orders are tried wherever a moment survives, and the relaxation keeps the starting symmetry unless such an order lowers it. All this is at 0 K, for perfectly ordered crystals, without zero-point energy, spin–orbit coupling, a Hubbard U or long-range dispersion forces.", "caveats": ["Holding 4f in the core can leave false steps in formation energy against La and Lu, which keep it in the valence. We haven't measured them in PBEsol. A frozen 4f shell overstates the lanthanides' contraction. In our r²SCAN tests against measured cells, insulators' volumes were typically 2% too large with Pr or Nd and 1 to 2% too small with Dy to Tm, against 0.5% too large with Y, La or Lu.", "Tb's filled 4f level can really lie above the anions' bands, and narrow the gap greatly. Tb₂O₃'s measured optical gap is 3.8 eV (quoted by Gillen et al., arXiv:1208.0503), while in our test HSE06 gave 5.1 with that shell frozen.", "Our PAW files hold the 4f electrons of Tb in the core, as those of a trivalent ion, so its 4f moments and levels are left out unless a method treats that shell by name."]}, "notes": ["Tb is calculated as trivalent, with its 4f electrons held in the core, so their moment and levels are left out. Its PAW file is pslibrary's, regenerated by Quantum ESPRESSO 7.5's atomic code with an added f projector that was set by agreement with VASP."], "structure": {"cell": {"a": 6.297, "c": 12.234}, "sites": [["Tb", "2a", 0, 0, 0], ["Tb", "4b", "1/3", "2/3", 0.0376], ["In", "6c", 0.3335, 0, 0.2712], ["O", "2a", 0, 0, 0.3039], ["O", "4b", "1/3", "2/3", 0.2411], ["O", "6c", 0.3052, 0, 0.0998], ["O", "6c", 0.3627, 0, 0.4408]], "relaxed_in": "PBEsol", "starting_structure": "a measured one from the Crystallography Open Database", "before_relaxation": {"space_group": "P6_3cm", "cell": {"a": 6.309, "c": 12.307}, "sites": [["Tb", "2a", 0, 0, 0], ["Tb", "4b", "1/3", "2/3", 0.0321], ["In", "6c", 0.334, 0, 0.2688], ["O", "2a", 0, 0, 0.3], ["O", "4b", "1/3", "2/3", 0.246], ["O", "6c", 0.317, 0, 0.1001], ["O", "6c", 0.3654, 0, 0.4367]]}}, "values": {"volume_Å3_per_atom": 14.01, "density_g_per_cm3": 7.63, "formation_energy_eV_per_atom": -2.636, "band_gap_eV": 2.08, "least_direct_gap_eV": 2.22, "magnetic_order_without_4f_moments": "none"}, "measured": ["Measured at an unlisted temperature: a = 6.309 Å and c = 12.307 Å (Min et al., Crystals, 2023; COD 1568586). The relaxed volume is 1.0% smaller. In the measured cell, the relaxed fractional coordinates put every atom within 0.08 Å of its measured place."], "notes_on_the_results": {"notes": ["Relaxed TbInO₃: space group P6_3cm, 30 atoms in the primitive cell, 14.01 Å³ per atom, 7.63 g/cm³", "Neighbours: Tb1 and Tb2 have 7 O at 2.28 to 2.49 Å. In has 5 O at 2.08 to 2.14 Å [InO₅ trigonal bipyramid]. O1 and O2 have 3 In at 2.13 to 2.14 Å and 1 Tb at 2.40 to 2.49 Å. O3 and O4 have 1 In at 2.08 to 2.11 Å and 3 Tb at 2.28 to 2.40 Å. The shortest Tb–In distance is 3.50 Å, In–In 3.63 Å and Tb–Tb 3.64 Å.", "Formation energy: −2.636 eV per atom, from hcp Tb (space group P6_3/mmc), tetragonal In (space group I4/mmm) and O₂ molecules.", "Holding 4f in the core can leave false steps in formation energy against La and Lu, which keep it in the valence. We haven't measured them in PBEsol. A frozen 4f shell overstates the lanthanides' contraction. In our r²SCAN tests against measured cells, insulators' volumes were typically 2% too large with Pr or Nd and 1 to 2% too small with Dy to Tm, against 0.5% too large with Y, La or Lu. Tb's filled 4f level can really lie above the anions' bands, and narrow the gap greatly. Tb₂O₃'s measured optical gap is 3.8 eV (quoted by Gillen et al., arXiv:1208.0503), while in our test HSE06 gave 5.1 with that shell frozen.", "Magnetism: no moments survive from a start with parallel spins. Tb's 4f moment is left out, since its 4f electrons are held in the core.", "Band gap (PBEsol): 2.08 eV, indirect, from a point near k = (0.38, 0, 0) to Γ. The least direct gap is 2.22 eV, at Γ. Here k is in the reciprocal axes of the conventional cell."]}, "run_times": {"this_calculation": ["The learned potential PET-OMat, first guess at the structure, which DFT may not use (30 atoms): 9 s on 4 vCPUs (AMD EPYC).", "Our DFT code, PBEsol single point, 2 runs (30 atoms): 20 s (108 k-points) and 28 s (32 k-points, spin-polarised) on 4 vCPUs (AMD EPYC).", "Our DFT code, PBEsol relaxation (30 atoms, 32 k-points, 6 steps): 64 s on 4 vCPUs (AMD EPYC).", "Our DFT code, PBEsol single point with band energies (30 atoms, 32 k-points, bands at 40 k-points): 30 s on 16 vCPUs (AMD EPYC).", "Our DFT code, PBEsol single point with band energies (30 atoms, 32 k-points, bands at 13 k-points): 37 s on 4 vCPUs (AMD EPYC).", "Together these used 19 vCPU-minutes."]}}